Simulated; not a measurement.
{"formula": "RbLiNd2Mo4O16", "space_group": "C2/c", "property": "band gap", "method": {"name": "HSE06, without phonons or spin–orbit coupling", "program": "our DFT code"}, "notes": ["Real 4f levels can lie within the gap, and absorb light below it.", "Coordinates of k are in the reciprocal axes of the conventional cell.", "The remaining notes are on the crystal's structure and ground state.", "Nd is calculated as trivalent, with its 4f electrons held in the core, so their moment and levels are left out. Its PAW file is pslibrary's, regenerated with an added f projector that was set by agreement with VASP."], "values": {"band_gap_eV": 4.8, "gap_type": "indirect, but nearly direct", "valence_top_at": "zone-boundary point k = (0, 1, 0)", "conduction_bottom_at": "Γ", "least_direct_gap_eV": 4.83, "least_direct_gap_at": "Γ"}, "structure": {"cell": {"a": 5.32, "b": 13.006, "c": 19.64, "beta": 93.24}, "sites": [["Rb", "4e", 0, 0.0343, 0.25], ["Li", "4e", 0, 0.3152, 0.25], ["Nd", "8f", 0.0007, 0.1464, 0.4664], ["Mo", "8f", 0.01, 0.2527, 0.6495], ["Mo", "8f", 0.0164, 0.4379, 0.093], ["O", "8f", 0.106, 0.4075, 0.3296], ["O", "8f", 0.1313, 0.1375, 0.8297], ["O", "8f", 0.1499, 0.3343, 0.0431], ["O", "8f", 0.169, 0.239, 0.5693], ["O", "8f", 0.2228, 0.4567, 0.6024], ["O", "8f", 0.2294, 0.2871, 0.7146], ["O", "8f", 0.2455, 0.0198, 0.54], ["O", "8f", 0.2366, 0.3444, 0.8651]], "relaxed_in": "r²SCAN", "starting_structure": "a calculated one from the Materials Project"}, "ground_state": {"method": "r²SCAN", "program": "our DFT code", "energy_above_hull_meV_per_atom": 0, "band_gap_eV": 3.73, "magnetic_order_without_4f_moments": "none"}, "notes_on_the_results": {"on_the_method": {"known_error": "In our tests on 35 oxides of early transition metals to which it gave over 4 eV, HSE06's gap was always wider than the measured one, mostly an edge of absorption, by 1.0 eV on average."}}, "run_times": {"this_property": ["Our DFT code, HSE06 single point with band energies (48 atoms, 12 k-points, bands at 4 k-points): 4.2 min on 32 vCPUs (AMD EPYC)."]}}